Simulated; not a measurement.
{"formula": "Zr4C3", "space_group": "C2/m", "property": "relaxed structure and formation energy", "method": {"name": "r²SCAN", "program": "dft", "known_error": "On alloys and other crystals with few anions or none in our tests, it missed measured formation enthalpies by 0.05 eV per atom and volumes by 1.5% on average. Its competing phases and elements may have used any of our builds. Put on one zero, their energies agreed within 0.13 meV per atom in nine of ten, but about one magnetic run in fifty ended in another state."}, "notes": ["A learned potential took the relaxation's first steps, and DFT finished it. No distortion of lower symmetry was looked for, except any that an order of spins or orbitals brings, so the crystal may be unstable against one.", "The hull is built from a list of measured and predicted phases of these elements, in the same method. Most of those were relaxed by a learned potential and then loosely by DFT, which in a few left the potential's cell as it was.", "In our tests the cohesive energies of 22 transition metals missed by 0.4 eV per atom on average, and a compound carries its elements' errors in proportion.", "The states at the Fermi level are averaged over about 0.1 eV.", "A label such as Zr1 counts that element's sites, in the structure's order.", "The formation energy is relative to ω-Zr (lower in r²SCAN than its usual form) and graphite.", "Our list of phases has no other structure of this formula, so none was compared."], "structure": {"cell": {"a": 12.284, "b": 3.345, "c": 5.713, "beta": 117.31}, "sites": [["Zr", "4i", 0.1315, 0, 0.4598], ["Zr", "4i", 0.3724, 0, 0.0298], ["C", "2a", 0, 0, 0], ["C", "4i", 0.2597, 0, 0.2652]], "relaxed_in": "r²SCAN", "before_relaxation": {"source": "a calculated one from the Alexandria database", "space_group": "C2/m", "cell": {"a": 12.293, "b": 3.358, "c": 5.738, "beta": 117.42}, "sites": [["Zr", "4i", 0.1312, 0, 0.4598], ["Zr", "4i", 0.3725, 0, 0.0305], ["C", "2a", 0, 0, 0], ["C", "4i", 0.2593, 0, 0.2647]]}}, "values": {"formation_energy_eV_per_atom": -0.817, "energy_above_hull_meV_per_atom": 116, "cohesive_energy_eV_per_atom": 7.33, "band_gap_eV": 0.0, "states_at_fermi_level_per_eV_per_atom": 0.32, "unenhanced_sommerfeld_coefficient_mJ_per_K2_per_mol_of_atoms": 0.74, "density_g_per_cm3": 6.38, "volume_Å3_per_atom": 14.9, "magnetic_order": "none", "dimensions_of_bonding": 3, "is_polar": false, "nearest_neighbours_Å": {"Zr–C": 2.26}, "neighbours": {"Zr1": "4 C (2 at 2.26, 1 at 2.31 and 1 at 2.37 Å) and 12 Zr at 3.20 to 3.47 Å", "Zr2": "5 C (1 at 2.33, 2 at 2.35 and 2 at 2.40 Å) and 12 Zr at 3.24 to 3.43 Å", "C1": "6 Zr (4 at 2.35 and 2 at 2.37 Å)", "C2": "6 Zr at 2.26 to 2.40 Å"}, "lowest_mixture_of_other_formulas": [{"formula": "Zr6C5", "space_group": "C2/m", "share_of_atoms": 0.524, "formation_energy_eV_per_atom": -0.975, "structure_is_from": "Alexandria"}, {"formula": "Zr3C2", "space_group": "Fddd", "share_of_atoms": 0.476, "formation_energy_eV_per_atom": -0.885, "structure_is_from": "OQMD"}], "energy_above_that_mixture_meV_per_atom": 116}, "notes_on_the_results": {"notes": ["Through its 4 C, Zr1 shares edges with 5 Zr, and corners with 10 Zr (Zr–C–Zr 93 to 180°). Through its 5 C, Zr2 shares edges with 8 Zr, and corners with 9 Zr (Zr–C–Zr 93 to 180°).", "No lower state came from starting with parallel spins."]}, "run_times": {"relaxation_and_ground_state": ["The learned potential PET-MAD, first guess at the structure, which DFT may not use (7 atoms): 12 s on 4 vCPUs (AMD EPYC).", "r²SCAN single point, 5 runs (7 atoms): from 7 s (288 k-points, light settings) to 16 s (800 k-points) on 4 vCPUs (AMD EPYC), summing to 57 s.", "r²SCAN relaxation (7 atoms, 384 k-points, 6 steps): 9 s on 16 vCPUs (AMD EPYC).", "r²SCAN single point with band energies (7 atoms, 432 k-points, bands at 516 k-points): 11 s on 16 vCPUs (AMD EPYC).", "Together these used 9.9 vCPU-minutes."]}}